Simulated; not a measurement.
{"formula": "Li4RhSnO6", "space_group": "C2", "property": "Bader charges", "method": {"name": "r²SCAN, with Bader's analysis of the density", "program": "our DFT code", "known_error": "In our tests on over 100 crystals, our DFT code's and VASP's mean charges of an element differed by 0.01 e in the median, and by about 0.3 e at most, in perchlorates, where our DFT code's match a calculation with all the electrons."}, "notes": ["Sites are numbered by element in the order of the structure's list, and are given only where an element's atoms differ by 0.05 e or more.", "A Bader charge is not an oxidation state: in a salt it's usually smaller, and in an alloy it also counts how the atoms share the space.", "Our own script averages the atoms' charges, and gives any maximum of the density on a bond between two like atoms of a non-metal or metalloid to those atoms.", "The values leave out spin–orbit coupling.", "The remaining notes are on the crystal's structure and ground state.", "The magnetic orders were compared without spin–orbit coupling, which is strong on Rh, and can change which is lowest.", "r²SCAN can choose the wrong magnetic order, or give one to a crystal that really has none."], "caution": "The crystal's structure or ground state is in some doubt; see the notes after the results.", "values": {"mean_charges_e": {"Li": 0.91, "Rh": 1.55, "Sn": 2.5, "O": -1.28}, "charges_of_unlike_sites_e": {"O1": -1.31, "O2": -1.31, "O3": -1.21}, "mean_basin_volumes_Å3": {"Li": 3.0, "Rh": 10.7, "Sn": 9.7, "O": 13.6}}, "structure": {"cell": {"a": 5.222, "b": 9.022, "c": 5.132, "beta": 109.36}, "sites": [["Li", "2a", 0, 0, 0], ["Li", "2a", 0, 0.3035, 0], ["Li", "2a", 0, 0.6204, 0], ["Li", "2b", 0, 0.4769, 0.5], ["Rh", "2b", 0, 0.1422, 0.5], ["Sn", "2b", 0, 0.8056, 0.5], ["O", "4c", 0.2265, 0.9766, 0.7336], ["O", "4c", 0.247, 0.1462, 0.2627], ["O", "4c", 0.241, 0.2922, 0.7324]], "relaxed_in": "r²SCAN", "starting_structure": "a calculated one from the Open Quantum Materials Database"}, "ground_state": {"method": "r²SCAN", "program": "our DFT code", "energy_above_hull_meV_per_atom": 12, "magnetic_order": "antiferromagnetic"}, "notes_on_the_results": {"notes": ["The remaining notes are on the crystal's structure and ground state.", "Without a U, the gap in r²SCAN of a compound with moments on an open d shell can be several times too narrow."]}, "run_times": {"this_property": ["Our DFT code, r²SCAN single point with Bader charges (24 atoms, 160 k-points, spin-polarised): 42 s on 16 vCPUs (Intel Xeon)."]}}